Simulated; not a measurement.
{"material": "AlN with Dy on 16.7% of the cation sites, stress-free", "wanted": "its permittivity, stiffness and piezoelectric constants", "series": ["AlN with 8 X on cation sites, in a cell of 48 formula units, stress-free: the element X changes", "AlN with n Dy on cation sites, in a cell of 48 formula units, stress-free: the number n changes"], "method": "Plane-wave PAW DFT in our DFT code, at 0 K, in a neutral periodic cell of 48 formula units, Al40Dy8N48, with a smooth cutoff centred at 570 eV (510 in HSE06). Structures were searched with the learned potential PET-MAD, and relaxed on the forces of r²SCAN+rVV10. The cations are in one fixed quasi-random arrangement. The cell's a and c are relaxed, and it keeps its hexagonal shape. The 4f shell of Dy is held in the core. Values in r²SCAN, PBEsol, LDA and HSE06 are each relaxed again in that functional, on its own lattice. Gaps are between the last filled and the first empty level on four k-points that include Γ, after a search for lower electronic states. Optical permittivities and Born charges are by perturbation theory, on k-points that our DFT code refines. The ions' harmonic response, the stiffness and the Berry phases are by finite differences on the k-point (¼, ¼, ¼), and in HSE06 on those four points.", "definitions": "Permittivities are relative and at fixed strain, stiffnesses are at fixed field, and piezoelectric constants are the proper ones. All are those of one domain, with no part from moving walls, hopping defects or a change of phase. Axis 3 is c, from a cation to the anion that it bonds along c, and the tensors are averaged about it. d33f = e33/C33 and e31f = e31 − e33·C13/C33 are a clamped film's, kt² = e33²/(e33² + ε₀·ε33·C33), and the sound speed is the longitudinal one at open circuit. The effective polar frequency is that at which one vibration with all the Born charges' strength would give the ions' part of the permittivity. The shifts are means along axis 3, for a field or a strain along it, and linearity is tested only there. Coordinations are Hoppe's effective ones.", "known_errors": ["Mean errors of r²SCAN+rVV10 against measurements at room temperature, with marks that were set beforehand: undoped wurtzites' stiffness, 5% on 15 values (mark 10%); undoped wurtzites' piezoelectric constants, 17% on 6 values (mark 20%); undoped wurtzites' static permittivity, 8% on 5 values (mark 15%); AlScN's stiffness, 5% on 14 values (mark 10%) and 8% on 6 changes with doping (mark 50%); AlScN's piezoelectric constants e, 10% on 11 values (mark 20%) and 22% on 2 changes with doping (mark 50%); AlScN's piezoelectric constants d, 13% on 7 values (mark 30%); d33 in wurtzite alloys other than AlScN, 57% on 4 values (mark 30%), which misses; their gain in d33, 37% on 6 changes with doping (mark 50%); AlN alloys' coupling, 36% on 7 values (mark 30%) and 65% on 2 changes with doping (mark 50%), which misses; AlN alloys' sound speed, 6% on 5 values (mark 7%) and 20% on 3 changes with doping (mark 50%); AlN alloys' static permittivity, 19% on 8 values (mark 20%); wurtzites' optical permittivity, 12% on 11 values (mark 10%) and 37% on 5 changes with doping (mark 50%), which misses.", "For AlN and its alloys alone, the sizes were off by these amounts: static permittivity −35 to +15% (9 values); constants e −13 to +24% (14 values); constants d −22 to +28% (9 values); coupling −4 to +94% (7 values); stiffness −16 to +14% (19 values); optical permittivity −6 to −3% (3 values).", "Most alloys' measured values are films' or resonators', and laboratories differ by up to about half, so that error may not all be the method's. Strained films, GaN's piezoelectric constants and hosts other than AlN, GaN and ZnO weren't checked against measurements.", "Against denser k-meshes, in three alloys, the semilocal permittivities, stiffnesses and e33 moved by 0.2% at most, and the shears' e by under 2%.", "In 8 polar cells VASP, along our DFT code's patterns of shifts, differed on average by 12.6% in the ions' part of ε33, 1.2% in e33 and 0.3% in C33.", "In 12 nitride alloys, the standard deviation between two or three quasi-random arrangements was 0 to 8% in e33, 1 to 12% in d33f and 0 to 5% in ε33."], "phases": {"wurtzite": {"static_permittivity_33": {"r²SCAN+rVV10": 11.2, "r²SCAN": 11.25, "PBEsol": 11.93, "LDA": 11.65, "HSE06": 11.2}, "static_permittivity_11": {"r²SCAN+rVV10": 9.11, "r²SCAN": 9.14, "PBEsol": 9.64, "LDA": 9.45, "HSE06": 9.01}, "optical_permittivity_33": {"r²SCAN+rVV10": 4.9, "r²SCAN": 4.88, "PBEsol": 5.36, "LDA": 5.27, "HSE06": 4.75}, "optical_permittivity_11": {"r²SCAN+rVV10": 4.77, "r²SCAN": 4.74, "PBEsol": 5.19, "LDA": 5.12, "HSE06": 4.61}, "e33_C_per_m2": {"r²SCAN+rVV10": 1.7, "r²SCAN": 1.65, "PBEsol": 1.81, "LDA": 1.88, "HSE06": 1.72}, "e31_C_per_m2": {"r²SCAN+rVV10": -0.71, "r²SCAN": -0.68, "PBEsol": -0.74, "LDA": -0.77, "HSE06": -0.71}, "e15_C_per_m2": {"r²SCAN+rVV10": -0.38, "r²SCAN": -0.36, "PBEsol": -0.39, "LDA": -0.41, "HSE06": -0.37}, "d33_pm_per_V": {"r²SCAN+rVV10": 8.8, "r²SCAN": 8.4, "PBEsol": 10.6, "LDA": 10.6, "HSE06": 9.0}, "d31_pm_per_V": {"r²SCAN+rVV10": -3.8, "r²SCAN": -3.6, "PBEsol": -4.6, "LDA": -4.6, "HSE06": -3.9}, "d15_pm_per_V": {"r²SCAN+rVV10": -4.0, "r²SCAN": -3.8, "PBEsol": -4.5, "LDA": -4.5, "HSE06": -3.9}, "d33f_pm_per_V": {"r²SCAN+rVV10": 5.72, "r²SCAN": 5.56, "PBEsol": 6.68, "LDA": 6.62, "HSE06": 5.88}, "e31f_C_per_m2": {"r²SCAN+rVV10": -1.38, "r²SCAN": -1.32, "PBEsol": -1.52, "LDA": -1.59, "HSE06": -1.4}, "thickness_coupling_kt2_percent": {"r²SCAN+rVV10": 8.9, "r²SCAN": 8.4, "PBEsol": 10.3, "LDA": 10.8, "HSE06": 9.2}, "C33_GPa": {"r²SCAN+rVV10": 297, "r²SCAN": 296, "PBEsol": 271, "LDA": 284, "HSE06": 293}, "C11_GPa": {"r²SCAN+rVV10": 318, "r²SCAN": 317, "PBEsol": 299, "LDA": 313, "HSE06": 318}, "C12_GPa": {"r²SCAN+rVV10": 139, "r²SCAN": 135, "PBEsol": 134, "LDA": 142, "HSE06": 137}, "C13_GPa": {"r²SCAN+rVV10": 118, "r²SCAN": 116, "PBEsol": 117, "LDA": 124, "HSE06": 118}, "C44_GPa": {"r²SCAN+rVV10": 95, "r²SCAN": 96, "PBEsol": 88, "LDA": 91, "HSE06": 96}, "sound_speed_along_c_km_per_s": {"r²SCAN+rVV10": 8.4, "r²SCAN": 8.39, "PBEsol": 8.11, "LDA": 8.22, "HSE06": 8.36}, "gap_eV": {"r²SCAN+rVV10": 3.87, "r²SCAN": 3.89, "PBEsol": 3.23, "LDA": 3.41, "HSE06": 4.6}, "lattice_constants_A": {"r²SCAN+rVV10": [3.223, 5.085], "r²SCAN": [3.227, 5.094], "PBEsol": [3.229, 5.083], "LDA": [3.204, 5.041], "HSE06": [3.226, 5.082]}, "what_explains_them_in_r²SCAN+rVV10": {"c_over_a": 1.578, "mean_u": 0.3859, "least_and_most_buckling_of_a_column_A": [0.2, 0.7], "volume_per_cation_site_A3": 22.86, "density_g_per_cm3": 4.617, "by_element": {"Al": {"coordination": 4.0, "bond_A": 1.907, "bader_charge_e": 2.49, "born_charge_11_33_e": [2.59, 2.71], "shift_against_N_pm_per_MV_per_cm": 0.25, "shift_against_N_pm_per_percent_of_strain": 0.85}, "Dy": {"coordination": 4.0, "bond_A": 2.212, "bader_charge_e": 1.88, "born_charge_11_33_e": [3.11, 3.35], "shift_against_N_pm_per_MV_per_cm": 0.42, "shift_against_N_pm_per_percent_of_strain": 2.35}, "N": {"coordination": 3.7, "bond_A": 1.924, "bader_charge_e": -2.39, "born_charge_11_33_e": [-2.67, -2.81]}}, "largest_shear_stress_that_the_held_shape_leaves_GPa": 0.7, "effective_polar_frequency_11_33_per_cm": [601, 525], "ions'_part_of_the_permittivity_33": {"linear": 6.29, "between fields of ±1 MV/cm": 6.28}, "with_the_ions_clamped": {"e33_C_per_m2": -0.51, "C33_GPa": 411}, "ions'_part_of_e33_C_per_m2": {"linear": 2.21, "between strains of ±0.5%": 2.22}}}}, "changes": {"from": "AlN, stress-free", "the wurtzite phase's static permittivity along c": {"r²SCAN+rVV10": 2.05, "r²SCAN": 2.08, "PBEsol": 2.14, "LDA": 2.12, "HSE06": 2.05, "methods_agree_on_the_sign": "yes"}, "the wurtzite phase's e33, in C/m²": {"r²SCAN+rVV10": 0.19, "r²SCAN": 0.19, "PBEsol": 0.22, "LDA": 0.24, "HSE06": 0.19, "methods_agree_on_the_sign": "yes"}, "the wurtzite phase's d33 with its plane clamped, in pm/V": {"r²SCAN+rVV10": 1.8, "r²SCAN": 1.75, "PBEsol": 2.2, "LDA": 2.19, "HSE06": 1.86, "methods_agree_on_the_sign": "yes"}, "the wurtzite phase's thickness coupling kt², in %": {"r²SCAN+rVV10": 2.1, "r²SCAN": 2.0, "PBEsol": 2.7, "LDA": 2.9, "HSE06": 2.1, "methods_agree_on_the_sign": "yes"}, "the wurtzite phase's C33, in GPa": {"r²SCAN+rVV10": -87, "r²SCAN": -88, "PBEsol": -83, "LDA": -87, "HSE06": -88, "methods_agree_on_the_sign": "yes"}}, "r²SCAN+rVV10_structure_of_the_wurtzite_phase": {"cell_A": [[9.668, 0.0, 0.0], [0.0, 11.163, 0.0], [0.0, 0.0, 10.169]], "fractional_positions": {"Al": "0.0028 0.0004 0.9994; 0.1618 0.2469 0.9976; 0.9968 0.1613 0.2471; 0.1611 0.4079 0.2450; 0.9922 0.0001 0.5004; 0.1538 0.2512 0.4971; 0.9965 0.1659 0.7490; 0.1603 0.4082 0.7541; 0.0094 0.5048 0.9948; 0.1579 0.7554 0.0035; 0.0045 0.6756 0.2490; 0.1561 0.9250 0.2468; 0.9938 0.4998 0.5084; 0.1520 0.7584 0.5024; 0.9950 0.6686 0.7502; 0.1554 0.9217 0.7552; 0.3276 0.9992 0.0015; 0.4989 0.2516 0.0065; 0.3283 0.1751 0.2441; 0.5086 0.4002 0.2494; 0.5064 0.2437 0.4928; 0.3279 0.1580 0.7533; 0.3295 0.4895 0.0148; 0.4971 0.7532 0.9980; 0.5047 0.9269 0.2545; 0.5111 0.7555 0.5122; 0.4994 0.9197 0.7512; 0.8333 0.2520 0.9924; 0.6712 0.1597 0.2561; 0.6757 0.9968 0.5023; 0.8333 0.2493 0.5071; 0.6678 0.1630 0.7423; 0.8410 0.4192 0.7534; 0.6653 0.4999 0.9987; 0.8455 0.7507 0.9962; 0.8412 0.9198 0.2553; 0.6777 0.5005 0.5130; 0.8354 0.7491 0.5082; 0.6771 0.6731 0.7542; 0.8417 0.9145 0.7466", "Dy": "0.3303 0.0052 0.4909; 0.5065 0.3998 0.7494; 0.3277 0.6724 0.2389; 0.3289 0.4904 0.4789; 0.3259 0.6715 0.7490; 0.6698 0.0027 0.9935; 0.8461 0.4126 0.2476; 0.6698 0.6742 0.2473", "N": "0.9973 0.0043 0.1872; 0.1566 0.2461 0.1847; 0.9935 0.1632 0.4392; 0.1282 0.4053 0.4282; 0.9973 0.0056 0.6884; 0.1622 0.2444 0.6901; 0.9976 0.1651 0.9369; 0.1666 0.4110 0.9428; 0.0298 0.5191 0.1784; 0.1466 0.7705 0.1852; 0.9963 0.6631 0.4407; 0.1394 0.9130 0.4309; 0.0041 0.5011 0.6975; 0.1371 0.7664 0.6869; 0.0046 0.6660 0.9359; 0.1647 0.9189 0.9441; 0.3303 0.0063 0.2010; 0.5056 0.2372 0.1926; 0.3278 0.1991 0.4280; 0.5336 0.4045 0.4420; 0.3252 0.9938 0.7084; 0.4946 0.2132 0.6746; 0.3324 0.1673 0.9447; 0.4950 0.4167 0.9639; 0.3359 0.4692 0.2079; 0.4999 0.7800 0.1766; 0.3322 0.6929 0.4692; 0.5233 0.9103 0.4399; 0.3153 0.4840 0.6924; 0.5231 0.7612 0.6962; 0.3276 0.6601 0.9787; 0.4779 0.9097 0.9341; 0.6730 0.9987 0.2112; 0.8312 0.2265 0.1786; 0.6735 0.1618 0.4447; 0.8340 0.4148 0.4664; 0.6732 0.9974 0.6990; 0.8327 0.2514 0.6947; 0.6619 0.1935 0.9254; 0.8396 0.4204 0.9477; 0.6528 0.4895 0.1807; 0.8559 0.7642 0.1819; 0.6698 0.6641 0.4652; 0.8351 0.9121 0.4459; 0.6878 0.5114 0.7000; 0.8370 0.7518 0.6942; 0.6696 0.6700 0.9483; 0.8577 0.9075 0.9307"}}, "run_times": ["one phase's search with PET-MAD, and its r²SCAN+rVV10 relaxations in our DFT code, 2 runs (96 atoms): 105 to 273 s each on 8 vCPUs (AMD EPYC, Intel Xeon).", "r²SCAN+rVV10 relaxations and responses to fields and strains, for 1 phase, in our DFT code (96 atoms): 592 s on 16 vCPUs (AMD EPYC).", "the phases relaxed again in r²SCAN, in our DFT code, with steps from PET-MAD (96 atoms): 95 s on 8 vCPUs (Intel Xeon).", "r²SCAN relaxations and responses to fields and strains, for 1 phase, in our DFT code (96 atoms): 385 s on 16 vCPUs (AMD EPYC).", "the phases relaxed again in PBEsol, in our DFT code, with steps from PET-MAD (96 atoms): 39 s on 8 vCPUs (Intel Xeon).", "PBEsol relaxations and responses to fields and strains, for 1 phase, in our DFT code (96 atoms): 700 s on 16 vCPUs (Intel Xeon).", "the phases relaxed again in LDA, in our DFT code, with steps from PET-MAD (96 atoms): 40 s on 8 vCPUs (AMD EPYC).", "LDA relaxations and responses to fields and strains, for 1 phase, in our DFT code (96 atoms): 267 s on 16 vCPUs (AMD EPYC).", "HSE06 relaxations and responses to fields and strains, for 1 phase, in our DFT code (96 atoms): 4,673 s on 16 vCPUs (Intel Xeon)."]}